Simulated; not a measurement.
{"formula": "K3Na2AgF9", "space_group": "C2/m", "property": "electric field gradients and quadrupole couplings", "method": {"name": "r²SCAN", "program": "dft", "known_error": "In our tests on 74 crystals, none a known magnet or with a U, 83 quadrupole couplings lay typically 10% from the measured ones, but small ones can be far off, and in four salts with nearly degenerate d orbitals Fe's Mössbauer splittings were mostly 1.6 to 3 times too large."}, "notes": ["The gradients are for atoms at rest. Vzz is the tensor's principal value of largest size. A coupling is the size of eQVzz/h, for the isotope's tabulated quadrupole moment Q (Stone, IAEA, INDC(NDS)-0833, 2021). A site's number counts its element's sites in the structure's order.", "The gradients are those of the magnetic state, whose order, uneven filling of the orbitals or slight distortion can give a site a gradient or an asymmetry that the structure's symmetry forbids. Where it makes a site's atoms differ, the largest is given. An NQR line leaves out the hyperfine field of that order, which would split it.", "The remaining notes are on the crystal's structure and ground state.", "Without a U, r²SCAN can turn an insulating oxide or halide with moments into a metal.", "r²SCAN can give a metal moments that are too large, or that the real one lacks, and can choose the wrong order."], "caution": "Some of these results are doubtful; see the notes after them.", "values": {"sites": {"K1": {"Vzz_1e21_V_per_m2": 1.95, "asymmetry": 0.98, "isotope": "39K", "quadrupole_coupling_size_MHz": 2.84, "highest_NQR_line_MHz": 1.63}, "K2": {"Vzz_1e21_V_per_m2": -1.6, "asymmetry": 0.1, "isotope": "39K", "quadrupole_coupling_size_MHz": 2.33, "highest_NQR_line_MHz": 1.17}, "Na": {"Vzz_1e21_V_per_m2": -0.18, "asymmetry": 0.16, "Vzz_axis": "at 79° to its shortest bond (to F)", "isotope": "23Na", "quadrupole_coupling_size_MHz": 0.463, "highest_NQR_line_MHz": 0.233}, "Ag": {"Vzz_1e21_V_per_m2": 13.9, "asymmetry": 0.01}, "F1": {"Vzz_1e21_V_per_m2": 1.04, "asymmetry": 0.87}, "F2": {"Vzz_1e21_V_per_m2": 2.63, "asymmetry": 0.22}, "F3": {"Vzz_1e21_V_per_m2": 22.7, "asymmetry": 0.01}, "F4": {"Vzz_1e21_V_per_m2": 17.3, "asymmetry": 0.0}}}, "structure": {"cell": {"a": 10.394, "b": 5.97, "c": 7.426, "beta": 92}, "sites": [["K", "2a", 0, 0, 0], ["K", "4i", 0.3386, 0, 0.2757], ["Na", "4i", 0.3312, 0, 0.8253], ["Ag", "2c", 0, 0, 0.5], ["F", "2b", 0, 0.5, 0], ["F", "4e", 0.25, 0.25, 0], ["F", "4i", 0.1271, 0, 0.6958], ["F", "8j", 0.1016, 0.2398, 0.3726]], "relaxed_in": "r²SCAN", "starting_structure": "a calculated one from the Alexandria database"}, "ground_state": {"method": "r²SCAN", "program": "dft", "energy_above_hull_meV_per_atom": 37, "magnetic_order": "ferromagnetic"}, "notes_on_the_results": {"notes": ["At K1, K2, Ag, F1, F2, F3 and F4, a coarser mesh of k-points may change the gradient by up to a quarter, or by 0.04 × 10²¹ V/m² where it is small.", "Where the asymmetry is near 1, Vzz's sign and axis say little.", "The remaining notes are on the crystal's structure and ground state.", "The crystal's relaxation moved far from the starting structure.", "The crystal's relaxation began in space group P-3m1 with 15 atoms in the primitive cell, and didn't keep that symmetry.", "The ground state's Fermi level lies about 0.1 eV below a gap of about 0.4 eV, with 1 hole between them for every 15 atoms."]}, "run_times": {"this_property": ["r²SCAN single point with electric field gradients, 2 runs (15 atoms, spin-polarised): 70 s (400 k-points) and 2.2 min (847 k-points) on 16 vCPUs (Intel Xeon)."]}}